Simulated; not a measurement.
{"formula": "SiOCl2", "space_group": "P-1", "property": "relaxed structure and formation energy", "method": {"name": "r²SCAN+rVV10", "program": "dft", "known_error": "On crystals of molecules or chains in our tests, it missed measured formation enthalpies by 0.07 eV per atom and volumes by 3% on average. Its competing phases and elements may have used any of our builds. Put on one zero, their energies agreed within 0.13 meV per atom in nine of ten, but about one magnetic run in fifty ended in another state."}, "notes": ["A learned potential took the relaxation's first steps, and DFT finished it. No distortion of lower symmetry was looked for, except any that an order of spins or orbitals brings, so the crystal may be unstable against one.", "The hull is built from a list of measured and predicted phases of these elements, in the same method. Most of those were relaxed by a learned potential and then loosely by DFT, which in a few left the potential's cell as it was.", "The cohesive energy is relative to free atoms, and not to free molecules.", "A label such as Si1 counts that element's sites, in the structure's order.", "The formation energy is relative to diamond Si, O₂ molecules and Cl₂ molecules.", "In a crystal of molecules, the gap in r²SCAN+rVV10 was typically 35 to 45% narrower than by G₀W₀ in our tests."], "values": {"formation_energy_eV_per_atom": -2.068, "energy_above_hull_meV_per_atom": 16, "cohesive_energy_eV_per_atom": 4.64, "band_gap_eV": 6.24, "gap_is_direct": false, "least_direct_gap_eV": 6.34, "density_g_per_cm3": 2.14, "volume_Å3_per_atom": 22.27, "magnetic_order": "none", "dimensions_of_bonding": 0, "is_polar": false, "nearest_neighbours_Å": {"Si–O": 1.6, "Si–Cl": 2.01}, "neighbours": {"Si1 and Si2": "2 O at 1.60 to 1.61 Å (109 to 110° apart) and 2 Cl at 2.01 to 2.02 Å [SiO₂Cl₂ tetrahedron]", "O1": "2 Si at 1.60 and 1.61 Å (176° apart)", "O2": "2 Si at 1.61 Å (144° apart)", "Cl1, Cl2, Cl3 and Cl4": "1 Si at 2.01 to 2.02 Å"}, "shortest_distances_of_other_pairs_Å": {"Si–Si": 3.07}, "lowest_mixture_of_other_formulas": [{"formula": "SiCl4", "space_group": "P2_1/c", "share_of_atoms": 0.625, "formation_energy_eV_per_atom": -1.5, "structure_is_from": "the Materials Project"}, {"formula": "SiO2", "space_group": "P3_221", "share_of_atoms": 0.375, "formation_energy_eV_per_atom": -3.055, "structure_is_from": "the Materials Project"}], "energy_above_that_mixture_meV_per_atom": 16}, "structure": {"cell": {"a": 5.906, "b": 8.032, "c": 8.078, "alpha": 77.87, "beta": 81.7, "gamma": 72.67}, "sites": [["Si", "2i", 0.0241, 0.3234, 0.2529], ["Si", "2i", 0.1152, 0.6859, 0.1135], ["O", "2i", 0.043, 0.6891, 0.9289], ["O", "2i", 0.1078, 0.5007, 0.2354], ["Cl", "2i", 0.1185, 0.1132, 0.7852], ["Cl", "2i", 0.265, 0.6663, 0.578], ["Cl", "2i", 0.2921, 0.111, 0.3325], ["Cl", "2i", 0.4471, 0.7149, 0.0945]], "relaxed_in": "r²SCAN+rVV10", "before_relaxation": {"source": "a measured one from the Crystallography Open Database", "space_group": "P-1", "cell": {"a": 5.982, "b": 8.088, "c": 8.156, "alpha": 77.43, "beta": 81.18, "gamma": 72.68}, "sites": [["Si", "2i", 0.0217, 0.3232, 0.2493], ["Si", "2i", 0.109, 0.6854, 0.11], ["O", "2i", 0.0475, 0.6963, 0.9248], ["O", "2i", 0.1017, 0.499, 0.2232], ["Cl", "2i", 0.1258, 0.123, 0.7867], ["Cl", "2i", 0.2569, 0.6651, 0.5797], ["Cl", "2i", 0.2864, 0.1175, 0.329], ["Cl", "2i", 0.4307, 0.7159, 0.1003]]}}, "measured": ["Measured at 130 K: a = 5.982 Å, b = 8.088 Å, c = 8.156 Å, α = 77.43°, β = 81.18° and γ = 72.68° (Maclagan et al., Journal of the Chemical Society, Dalton Transactions, 1998; COD 7028093). The relaxed volume is 2.7% smaller. In the measured cell, the relaxed fractional coordinates put every atom within 0.12 Å of its measured place."], "notes_on_the_results": {"notes": ["Through its 2 O and 2 Cl, each Si shares corners with 2 Si (Si–O–Si 144 to 176°).", "The strongest bonds, judged by their lengths, form separate Si₄O₄Cl₈ groups, and the shortest contact between those is O–Cl at 3.50 Å.", "An estimate puts this formula's other structure higher. It rests on a stored DFT result in the DFT code's r²SCAN+D4, shifted by a fit to the scale of the DFT code's r²SCAN+rVV10. Only the shift depends on a structure that a learned potential relaxed.", "No moments survive from a start with parallel spins.", "The band gap is indirect, from the zone-boundary point k = (0, 0.5, 0.5) to Γ. The least direct gap lies at Γ. Here k is in the reciprocal axes of the conventional cell."]}, "run_times": {"relaxation_and_ground_state": ["The learned potential PET-MAD, first guess at the structure, which DFT may not use (16 atoms): 13 s on 4 vCPUs (AMD EPYC).", "r²SCAN+rVV10 single point (16 atoms, 24 k-points, spin-polarised): 8 s on 16 vCPUs (Intel Xeon).", "r²SCAN+rVV10 relaxation, 2 runs (16 atoms): 10 s (24 k-points, 9 steps) and 18 s (112 k-points, 2 steps) on 16 vCPUs (Intel Xeon).", "r²SCAN+rVV10 single point with band energies, 3 runs (16 atoms, 36 k-points): from 4 s (bands at 29 k-points) to 8 s (bands at 112 k-points) on 16 vCPUs, summing to 18 s.", "Together these used 15 vCPU-minutes."]}}